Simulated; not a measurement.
{"material": "amorphous Zr₆₄W₃₆", "family": "amorphous metals", "design": {"base": "Zr", "second": "W", "second_percent": 36, "third": null, "third_percent": 0, "fourth": null, "fourth_percent": 0}, "nominal_atomic_percent": {"W": 36.0, "Zr": 64.0}, "method": "One cell of this glass, which learned potentials quenched from the melt and DFT then relaxed. One cell's values scatter about the glass's. So fast a quench leaves more disorder than a real glass has, and the composition may really crystallise or unmix. VASP then calculated the cells in r²SCAN at one k-point, without spin. A cell counts as relaxed if no force is over 0.15 eV/Å. For the moduli, our DFT code relaxed the atoms of this cell further, to a tolerance of 0.01 eV/Å, in r²SCAN at one k-point, at VASP's volume and with spin treated as in VASP. No atom moved by more than 0.07 Å. Our DFT code then relaxed the atoms again under each of six strains, at ±1%. A cell gives no moduli if an atom then moves by over 0.15 Å. One k-point is coarse for a metal, so a finer mesh could move the moduli either way. The moduli are Voigt's averages, an upper bound. Neighbours are counted within the mean of their solid-angle shells, and their means are over the atoms. The mean bond length averages each kind of bond's median. The formation energy is from the elements' crystals and molecules, whose runs had their own cutoff and k-meshes, with no correction.", "check_against_measurements": {"summary": "Against measurements on amorphous metals, this method's mean error, and its root-mean-square error in a change, were: density 3% high and 9% (31 cases); Young's modulus 9% low and 17% (58 cases, and 2 with no value). Over amorphous materials of all sorts, they were 1% high and 2% for 50 bond lengths, and 1% high and 13% for 53 coordination numbers. No formation energy or thermal conductivity was compared. Magnetisations were compared almost only for alloys rich in Fe, Co and Ni. The spins start parallel, so a dilute alloy can keep a moment here and really be no ferromagnet, as Co₄₅Y₅₅ did, with 0.12 T. Moduli for which DFT relaxed the atoms under strain, as here, weren't compared with measurements. In those that were, a learned potential proposed how the atoms shift, which relaxes them less fully, and so gives stiffer values. So this record's method is probably further below measured moduli, on average, than that comparison shows.", "properties": {"density": {"bar": "missed, with an error in a change of 9%, against a bar of 5.5% and 80% for predicting no change", "least_change_taken_as_resolved": "10%"}, "Young's modulus": {"bar": "unchecked", "least_change_taken_as_resolved": "22%"}}}, "atoms_in_the_cell": {"W": 36, "Zr": 64}, "density_g_per_cm3": 10.054, "youngs_modulus_gpa": 72.05, "mean_coordination": 12.6, "mean_bond_length_angstrom": 3.098, "formation_energy_ev_per_atom": 0.213, "bulk_modulus_gpa": 126.751, "shear_modulus_gpa": 25.636, "failures": [], "structure_from_the_learned_potential": {"cubic_cell_side_angstrom": 12.735, "positions_angstrom": {"W": [[12.302, 2.264, 11.832], [11.4, 4.442, 0.171], [3.063, 5.33, 2.06], [7.168, 10.981, 9.781], [8.825, 12.656, 8.064], [0.312, 1.549, 7.517], [0.567, 11.766, 2.104], [1.542, 8.08, 5.486], [4.205, 4.3, 5.071], [4.47, 12.612, 5.91], [9.447, 8.05, 5.352], [4.93, 2.429, 6.746], [6.236, 0.459, 11.448], [2.716, 2.998, 2.813], [8.253, 8.057, 0.278], [3.232, 10.664, 0.649], [7.907, 0.066, 2.662], [8.583, 8.814, 10.442], [8.539, 5.697, 6.517], [6.144, 11.592, 4.185], [7.316, 9.299, 5.106], [10.425, 3.997, 2.693], [8.512, 0.917, 10.603], [1.963, 8.632, 8.117], [7.288, 6.46, 11.302], [10.502, 1.385, 6.535], [8.3, 5.796, 9.07], [10.375, 7.082, 7.988], [7.106, 1.819, 0.726], [9.484, 3.585, 5.253], [1.218, 1.567, 10.061], [3.584, 7.177, 3.891], [9.968, 11.198, 10.11], [6.773, 3.92, 5.271], [0.469, 6.558, 7.591], [8.035, 2.892, 2.971]], "Zr": [[2.325, 9.915, 3.368], [7.022, 7.998, 7.73], [0.264, 4.684, 2.391], [5.694, 4.422, 2.448], [6.672, 3.466, 10.967], [3.892, 12.107, 10.919], [10.687, 6.865, 1.702], [9.417, 11.308, 5.152], [5.503, 12.108, 1.256], [6.668, 11.158, 6.988], [11.73, 9.455, 3.6], [10.586, 9.36, 12.564], [0.546, 6.669, 12.415], [5.073, 7.49, 9.79], [0.678, 9.768, 0.416], [6.075, 6.737, 4.945], [8.447, 5.976, 3.529], [10.35, 6.596, 11.153], [4.419, 2.302, 0.501], [1.823, 3.79, 12.579], [2.641, 9.088, 10.885], [12.333, 3.01, 5.021], [3.268, 7.886, 0.813], [2.957, 0.643, 8.126], [7.553, 1.095, 5.591], [12.603, 12.507, 4.696], [10.205, 1.261, 3.736], [11.65, 12.316, 12.006], [8.233, 2.942, 7.973], [5.332, 1.727, 3.618], [11.654, 11.815, 7.635], [12.715, 4.483, 10.066], [11.948, 9.027, 6.556], [10.981, 1.464, 9.434], [4.255, 10.367, 8.593], [11.386, 6.211, 4.965], [10.579, 11.667, 2.033], [0.926, 7.407, 2.771], [3.599, 6.619, 6.965], [9.596, 3.808, 10.718], [5.803, 9.55, 12.004], [5.32, 9.41, 2.624], [8.348, 11.429, 12.568], [5.741, 4.877, 8.099], [1.832, 11.024, 6.381], [9.35, 9.744, 7.839], [4.477, 5.398, 12.009], [2.329, 6.186, 9.807], [11.081, 4.296, 7.603], [9.771, 1.805, 0.558], [2.044, 3.781, 7.653], [1.011, 11.431, 9.79], [4.407, 9.4, 5.697], [12.126, 8.743, 9.728], [1.658, 5.219, 4.962], [8.37, 4.83, 0.642], [6.009, 0.833, 8.724], [3.022, 12.726, 3.033], [1.905, 0.43, 0.014], [2.395, 1.796, 5.324], [8.414, 9.603, 2.57], [6.095, 6.962, 1.432], [3.796, 2.845, 10.142], [12.727, 1.731, 1.962]]}}, "structure_relaxed_by_dft": {"cubic_cell_side_angstrom": 12.719, "positions_angstrom": {"W": [[12.295, 2.274, 11.898], [11.347, 4.435, 0.153], [3.096, 5.343, 1.963], [7.097, 10.894, 9.803], [8.829, 12.646, 8.07], [0.263, 1.681, 7.502], [0.527, 11.647, 2.054], [1.508, 8.115, 5.407], [4.222, 4.359, 5.081], [4.543, 12.673, 5.927], [9.457, 8.084, 5.315], [4.997, 2.463, 6.781], [6.124, 0.404, 11.495], [2.75, 2.96, 2.748], [8.232, 7.967, 0.391], [3.129, 10.631, 0.452], [7.886, 0.017, 2.672], [8.567, 8.782, 10.442], [8.549, 5.734, 6.496], [6.127, 11.623, 4.143], [7.323, 9.348, 5.16], [10.41, 4.005, 2.726], [8.395, 0.886, 10.61], [1.924, 8.857, 7.967], [7.237, 6.492, 11.248], [10.496, 1.411, 6.556], [8.304, 5.791, 9.058], [10.407, 7.064, 7.948], [7.117, 1.774, 0.754], [9.504, 3.626, 5.27], [1.101, 1.457, 10.096], [3.612, 7.185, 3.817], [9.834, 11.164, 10.21], [6.793, 3.953, 5.295], [0.455, 6.428, 7.503], [8.048, 2.928, 2.997]], "Zr": [[2.355, 9.86, 3.169], [7.019, 7.995, 7.701], [0.323, 4.612, 2.403], [5.739, 4.431, 2.522], [6.648, 3.439, 10.945], [3.879, 11.939, 10.812], [10.697, 6.868, 1.771], [9.437, 11.341, 5.201], [5.393, 12.062, 1.274], [6.722, 11.154, 7.009], [11.753, 9.48, 3.665], [10.525, 9.313, 12.58], [0.558, 6.554, 12.466], [5.117, 7.614, 9.733], [0.59, 9.544, 0.401], [6.06, 6.767, 4.953], [8.405, 6.061, 3.467], [10.33, 6.592, 11.16], [4.486, 2.457, 0.536], [1.86, 3.733, 12.511], [2.603, 8.989, 10.806], [12.37, 3.06, 5.031], [3.242, 7.859, 0.751], [2.92, 0.674, 8.092], [7.594, 1.153, 5.596], [12.644, 12.57, 4.73], [10.221, 1.246, 3.718], [11.907, 12.258, 11.955], [8.192, 2.989, 7.98], [5.318, 1.762, 3.652], [11.676, 11.82, 7.782], [12.615, 4.425, 10.056], [11.994, 9.085, 6.611], [10.885, 1.447, 9.544], [4.288, 10.371, 8.464], [11.43, 6.235, 4.991], [10.544, 11.616, 1.943], [0.884, 7.349, 2.796], [3.579, 6.737, 6.962], [9.48, 3.793, 10.771], [5.749, 9.478, 12.03], [5.403, 9.313, 2.592], [8.213, 11.35, 12.605], [5.661, 4.934, 8.109], [1.864, 11.107, 6.182], [9.374, 9.702, 7.813], [4.354, 5.431, 11.75], [2.059, 6.343, 9.731], [11.09, 4.272, 7.603], [9.758, 1.752, 0.509], [2.158, 3.818, 7.762], [1.149, 11.246, 9.693], [4.335, 9.44, 5.592], [12.067, 8.653, 9.741], [1.71, 5.193, 4.995], [8.367, 4.846, 0.64], [6.034, 0.784, 8.691], [2.987, 12.657, 3.128], [2.071, 0.554, 0.05], [2.457, 1.876, 5.326], [8.44, 9.589, 2.611], [5.946, 6.851, 1.314], [3.809, 2.564, 10.275], [0.013, 1.639, 2.011]]}}, "run_times": ["tight r²SCAN relaxation in our DFT code, 6 runs (100 atoms): 30 to 78 s each on 16 vCPUs (AMD EPYC, Intel Xeon).", "r²SCAN relaxations in our DFT code at a strain of each sign, 15 runs (100 atoms): 55 to 264 s each on 16 vCPUs (AMD EPYC, Intel Xeon)."]}